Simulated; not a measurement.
{"formula": "Ca2AuZn", "space_group": "Amm2", "property": "relaxed structure and formation energy", "method": {"name": "r²SCAN", "program": "our DFT code", "known_error": "On alloys and other crystals with few anions or none in our tests, it missed measured formation enthalpies by 0.05 eV per atom and volumes by 1.5% on average. Its competing phases and elements may have used one too. Put on one zero, their energies agreed within 0.13 meV per atom in nine of ten, but about one magnetic run in fifty ended in another state."}, "notes": ["A learned potential took the relaxation's first steps, and DFT finished it. No distortion of lower symmetry was looked for, except any that an order of spins or orbitals brings, so the crystal may be unstable against one.", "The values with spin–orbit coupling rest on a further run, with no atom moved. All the others leave it out. In our tests on six compounds, our DFT code and VASP differed by 0.01 eV per atom on average in the coupling's effect on the formation energy.", "The hull is built from a list of measured and predicted phases of these elements, in the same method. Most of those were relaxed by a learned potential and then loosely by DFT, which in a few left the potential's cell as it was.", "In our tests the cohesive energies of 22 transition metals missed by 0.4 eV per atom on average, and a compound carries its elements' errors in proportion.", "The states at the Fermi level are averaged over about 0.1 eV.", "A label such as Ca1 counts that element's sites, in the structure's order.", "The formation energy is relative to fcc Ca, fcc Au and hcp Zn.", "Our list of phases has no other structure of this formula, so none was compared."], "values": {"formation_energy_eV_per_atom": -0.565, "energy_above_hull_meV_per_atom": 21, "cohesive_energy_eV_per_atom": 2.83, "band_gap_eV": 0.0, "states_at_fermi_level_per_eV_per_atom": 0.63, "unenhanced_sommerfeld_coefficient_mJ_per_K2_per_mol_of_atoms": 1.48, "density_g_per_cm3": 5.54, "volume_Å3_per_atom": 25.65, "magnetic_order": "none", "formation_energy_with_spin_orbit_eV_per_atom": -0.578, "band_gap_with_spin_orbit_eV": 0.0, "states_at_fermi_level_with_spin_orbit_per_eV_per_atom": 0.6, "dimensions_of_bonding": 3, "is_polar": true, "nearest_neighbours_Å": {"Au–Zn": 2.66, "Ca–Zn": 3.13, "Ca–Au": 3.15}, "neighbours": {"Ca1": "3 Au (2 at 3.15 and 1 at 3.19 Å), 4 Zn at 3.17 Å and 6 Ca (4 at 3.85 and 2 at 3.88 Å)", "Ca2": "3 Zn (2 at 3.13 and 1 at 3.23 Å), 4 Au at 3.16 Å and 6 Ca (4 at 3.85 and 2 at 3.88 Å)", "Au": "2 Zn at 2.66 Å (112° apart) and 7 Ca (2 at 3.15, 4 at 3.16 and 1 at 3.19 Å)", "Zn": "2 Au at 2.66 Å (112° apart) and 7 Ca (2 at 3.13, 4 at 3.17 and 1 at 3.23 Å)"}, "lowest_mixture_of_other_formulas": [{"formula": "Ca3Au2", "space_group": "R-3", "share_of_atoms": 0.625, "formation_energy_eV_per_atom": -0.747, "structure_is_by_analogy": true}, {"formula": "CaZn2", "space_group": "Imma", "share_of_atoms": 0.375, "formation_energy_eV_per_atom": -0.318, "structure_is_from": "the Materials Project"}], "energy_above_that_mixture_meV_per_atom": 21}, "structure": {"cell": {"a": 4.409, "b": 4.196, "c": 11.094}, "sites": [["Ca", "2a", 0, 0, 0], ["Ca", "2b", 0.5, 0, 0.2879], ["Au", "2a", 0, 0, 0.7123], ["Zn", "2b", 0.5, 0, 0.5788]], "relaxed_in": "r²SCAN", "before_relaxation": {"source": "a calculated one from the Alexandria database", "space_group": "Amm2", "cell": {"a": 4.53, "b": 4.143, "c": 11.123}, "sites": [["Ca", "2a", 0, 0, 0], ["Ca", "2b", 0.5, 0, 0.287], ["Au", "2a", 0, 0, 0.7129], ["Zn", "2b", 0.5, 0, 0.5752]]}}, "notes_on_the_results": {"notes": ["The relaxed crystal is itself among the listed phases, one from Alexandria.", "No lower state came from starting with parallel or opposed spins."]}, "run_times": {"relaxation_and_ground_state": ["The learned potential PET-MAD, first guess at the structure, which DFT may not use (4 atoms): 15 s on 4 vCPUs (Intel Xeon).", "Our DFT code, r²SCAN single point, 9 runs: from 8 s (4 atoms, 384 k-points, light settings) to 36 s (8 atoms, 160 k-points, spin-polarised, light settings) on 4 vCPUs (AMD EPYC), summing to 3.2 min.", "Our DFT code, r²SCAN single point, 2 runs (8 atoms, 192 k-points, spin-polarised, light settings): 20 to 21 s each on 16 vCPUs (AMD EPYC).", "Our DFT code, r²SCAN relaxation (4 atoms, 420 k-points, 4 steps): 29 s on 4 vCPUs (AMD EPYC).", "Our DFT code, r²SCAN relaxation (4 atoms, 2,112 k-points, 5 steps): 25 s on 16 vCPUs (AMD EPYC).", "Our DFT code, r²SCAN single point with band energies (4 atoms, 480 k-points, bands at 351 k-points): 24 s on 4 vCPUs (AMD EPYC).", "Our DFT code, r²SCAN single point with density of states (4 atoms, 1,755 k-points): 11 s on 16 vCPUs (AMD EPYC).", "Our DFT code, r²SCAN+SOC single point with density of states (4 atoms, 1,755 k-points): 40 s on 16 vCPUs (AMD EPYC).", "Together these used 49 vCPU-minutes."]}}